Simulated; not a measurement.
{"formula": "Li2Ba2PuO6", "space_group": "R-3m", "property": "effective masses", "method": {"name": "r²SCAN without spin–orbit coupling or phonons, as the bare bands' conductivity masses, averaged over each edge's carriers at 300 K", "program": "The DFT code and BoltzTraP2 26.3.1"}, "notes": ["A carrier's mass is the harmonic mean over directions.", "The distance to the next band is the least at one k-point, among the states within 0.1 eV of the edge.", "The moments are held in their order, which a real crystal may have lost at 300 K. Another order, even of nearly the same energy, can halve or double a heavy mass.", "Values are capped at 50 mₑ. A heavier mass is only rough, and the interpolation's noise can make it far too light.", "In reality an actinide's 5f bands are much changed by spin–orbit coupling and by correlation, which are left out, so the figures for any edge that is made of them are only a rough guide.", "The remaining notes are on the crystal's structure and ground state.", "A partly filled 5f shell has several states in r²SCAN, and a calculation can end in one that is up to 0.1 eV per atom above the lowest, with another gap and another ranking of the magnetic orders.", "r²SCAN puts the filled 5f levels of plutonium too high and the empty ones too low, so the real gap may be much wider than r²SCAN's, as it was by 1.5 to 2 eV in our tests of three dioxides.", "r²SCAN can choose the wrong magnetic order, or give one to a crystal that really has none."], "caution": "Some of these results are doubtful; see the notes after them.", "structure": {"cell": {"a": 5.905, "c": 16.014}, "sites": [["Li", "6c", 0, 0, 0.4243], ["Ba", "6c", 0, 0, 0.2263], ["Pu", "3a", 0, 0, 0], ["O", "18h", 0.1579, 0.8421, 0.0798]], "relaxed_in": "r²SCAN", "starting_structure": "a calculated one from the Alexandria database"}, "values": {"electron_mass_mₑ": 40, "electron_masses_by_direction_mₑ": {"in the ab plane": 27, "along c": "over 50"}, "electron_density_of_states_mass_mₑ": 23, "effective_density_of_conduction_states_at_300_K_per_cm3": 2.8e+21, "distance_to_the_next_conduction_band_of_its_spin_eV": 0.0, "hole_mass_mₑ": 4.0, "hole_masses_by_direction_mₑ": {"in the ab plane": 2.7, "along c": "over 50"}, "hole_density_of_states_mass_mₑ": 4.3, "effective_density_of_valence_states_at_300_K_per_cm3": 2.3e+20, "distance_to_the_next_valence_band_of_its_spin_eV": 0.95}, "ground_state": {"method": "r²SCAN", "program": "dft", "energy_above_hull_meV_per_atom": 29, "magnetic_order": "antiferromagnetic", "kind_of_order_is_decided_in_this_method": false}, "notes_on_the_results": {"notes": ["Electrons: 26.9 mₑ in the ab plane and 720 along c, with a harmonic mean of 39.6. Their density-of-states mass, with all bands and valleys, is 23.0 mₑ. At the edge's own wavevector, the next band of its spin lies 0.13 eV higher. Among the states within 0.1 eV of the edge, that vertical distance falls to zero.", "Holes: 2.66 mₑ in the ab plane and 2400 along c, with a harmonic mean of 3.98. Their density-of-states mass, with all bands and valleys, is 4.34 mₑ. At the edge's own wavevector, the next band of its spin lies 1.07 eV lower. Among the states within 0.1 eV of the edge, that vertical distance falls to about 0.95 eV.", "The gap of these bands, 0.84 eV, is well under HSE06's, 2.65, so their edges may be other states than the real ones, or have other shapes.", "The magnetic cell is twice as large as the crystal's primitive cell. That folds the bands, so the next band can be the same one, brought from another wavevector.", "The remaining notes are on the crystal's structure and ground state.", "The ground state's moments on plutonium are the spins alone, without the orbital moments that spin–orbit coupling brings. The real moments on plutonium, and their order, may be quite different, or they may vanish.", "The magnetic order is undecided, since the lowest states are too close to rank with confidence.", "The gap depends on the order: in r²SCAN and on the same k-points, another state, with a net moment of 2.0 μB per formula unit, has a gap that is 0.09 eV narrower.", "The moments vanish in a run with spin–orbit coupling, so the magnetic order that is given may exist only without it."], "on_the_method": {"known_error": "We have no test on magnets or on bands as narrow as its electrons' and holes', whose masses depend strongly on the functional, and whose real carriers often hop as small polarons."}}, "run_times": {"this_property": ["r²SCAN single point with band energies, 4 runs (22 atoms, 200 k-points, spin-polarised): from 18 s (bands at 75 k-points) to 2.0 min (bands at 320 k-points) on 16 vCPUs, summing to 4.9 min.", "BoltzTraP2, band interpolation and Boltzmann transport (22 atoms, 6 bands, 63 irreducible k-points): 3 s on 4 vCPUs (AMD EPYC).", "Together these used 79 vCPU-minutes."]}}